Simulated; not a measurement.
{"formula": "Li4Y3VO8", "space_group": "C2", "property": "magnetic ground state among collinear orders", "method": {"name": "r²SCAN+U (U = 1 eV on V)", "program": "dft", "known_error": "On oxides and halides with a U in our tests, it told rightly whether a magnet has a net moment or is an antiferromagnet in 158 of 184, missed measured ordered moments by 0.3 μB on average, and gave an order to 10 of 11 that really have none. Its competing phases and elements may have used any of our builds. Put on one zero, their energies agreed within 0.13 meV per atom in nine of ten, but about one magnetic run in fifty ended in another state."}, "notes": ["The moments are spins alone, and a site's is that within a sphere whose radius is about 0.4 of its atom's shortest bond.", "In our tests on oxides, the gap in r²SCAN with a U missed measured ones by 0.5 eV on average, and was about as often too wide as too narrow.", "With a U, an order of the d orbitals can distort a crystal far more than it really does."], "caution": "Some of these results are doubtful; see the notes after them.", "values": {"magnetic_order": "antiferromagnetic", "kind_of_order_is_decided_in_this_method": true, "net_moment_μB_per_formula_unit": 0.0, "site_moments_μB": {"V": [1.56, -1.56]}, "list_of_orders": [{"order": "the ground state's order (spins opposed in half of the V–V pairs at 5.84 Å and all at 6.15 Å)", "energy_meV_per_magnetic_atom": -1.3}, {"order": "spins opposed in half of the V–V pairs at 5.84 Å and none at 6.15 Å", "energy_meV_per_magnetic_atom": -0.7}, {"order": "spins opposed in none of the V–V pairs at 5.84 Å and all at 6.15 Å", "energy_meV_per_magnetic_atom": -0.6}, {"order": "spins opposed in all of the V–V pairs at 5.84 Å and all at 6.15 Å", "energy_meV_per_magnetic_atom": -0.2}, {"order": "parallel spins", "energy_meV_per_magnetic_atom": 0}]}, "structure": {"cell": {"a": 9.931, "b": 6.136, "c": 6.152, "beta": 91.8}, "sites": [["Li", "2a", 0, 0, 0], ["Li", "2b", 0, 0.5148, 0.5], ["Li", "4c", 0.209, 0.2263, 0.773], ["Y", "2a", 0, 0.5126, 0], ["Y", "4c", 0.2486, 0.2454, 0.2627], ["V", "2b", 0, 0.0038, 0.5], ["O", "4c", 0.0115, 0.2428, 0.2567], ["O", "4c", 0.0197, 0.7576, 0.7342], ["O", "4c", 0.2048, 0.0206, 0.5227], ["O", "4c", 0.2262, 0.4906, 0.9928]], "relaxed_in": "r²SCAN+U (U = 1 eV on V)", "starting_structure": "a calculated one from the Materials Project"}, "ground_state": {"method": "r²SCAN+U", "program": "dft", "energy_above_hull_meV_per_atom": 64}, "notes_on_the_results": {"notes": ["By their coarse meshes of k-points, the list's energies can be several meV off.", "The crystal's relaxation began in space group C222 with 16 atoms in the primitive cell, and didn't keep that symmetry.", "Another structure of this formula, one from the Materials Project in space group P1, lies 5 meV per atom below the crystal.", "Spins are opposed in half of the V–V pairs at 5.84 Å and in all at 6.14 Å. The spins form alternating (−1 1 1) layers, 4.0 Å apart.", "This is the lowest state found from seven collinear starts. The list's distances and energies, per V, are from rougher runs with fewer k-points, on the structure relaxed from parallel spins. With the full k-points, and relaxed only where that promised a gain, this state lies 1.3 meV per V below parallel spins. Relaxing this order promised next to no gain, so its structure is the one to which the parallel start relaxed. The list leaves out further states, from +0.3 up.", "The electrons with a U may settle in several states, and this is the lowest that a search found in this cell. The orbitals with a U have less symmetry than the starting structure, and the atoms were free to follow. A run that starts from free atoms' orbitals, with high parallel spins, ends instead in another insulating state. That lies 2 meV per atom above the lowest state that a search of the orbitals finds, with both on a starting guess that a learned potential had relaxed and DFT hadn't."]}}